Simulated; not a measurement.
{"formula": "NbO2", "space_group": "P-1", "property": "Bader charges", "method": {"name": "r²SCAN, with Bader's analysis of the density", "program": "our DFT code", "known_error": "In our tests on over 100 crystals, our DFT code's and VASP's mean charges of an element differed by 0.01 e in the median, and by about 0.3 e at most, in perchlorates, where our DFT code's match a calculation with all the electrons."}, "notes": ["Sites are numbered by element in the order of the structure's list, and are given only where an element's atoms differ by 0.05 e or more.", "A Bader charge is not an oxidation state: in a salt it's usually smaller, and in an alloy it also counts how the atoms share the space.", "Our own script averages the atoms' charges, and gives any maximum of the density on a bond between two like atoms of a non-metal or metalloid to those atoms.", "Electrons between the atoms, as in an electride, count as an atom's unless the density has a maximum there."], "values": {"mean_charges_e": {"Nb": 2.44, "O": -1.22}, "charges_of_unlike_sites_e": {"Nb1": 2.71, "Nb2": 2.3}, "mean_basin_volumes_Å3": {"Nb": 10.4, "O": 13.9}}, "structure": {"cell": {"a": 5.118, "b": 5.162, "c": 5.438, "alpha": 101.13, "beta": 105.8, "gamma": 116.79}, "sites": [["Nb", "1a", 0, 0, 0], ["Nb", "2i", 0.1539, 0.7878, 0.5154], ["O", "2i", 0.0662, 0.3911, 0.2447], ["O", "2i", 0.1941, 0.2002, 0.7603], ["O", "2i", 0.3979, 0.0674, 0.2808]], "relaxed_in": "r²SCAN", "starting_structure": "a calculated one from the Alexandria database"}, "ground_state": {"method": "r²SCAN", "program": "our DFT code", "energy_above_hull_meV_per_atom": 89, "magnetic_order": "none"}, "notes_on_the_results": {"notes": ["The remaining notes are on the crystal's structure and ground state.", "The crystal lies 89 meV per atom above another structure of this formula, one from the Materials Project in space group I4_1/a."]}, "run_times": {"this_property": ["Our DFT code, r²SCAN single point with Bader charges (9 atoms, 810 k-points): 15 s on 16 vCPUs (AMD EPYC)."]}}